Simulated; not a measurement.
{"formula": "CsRbAgCl4", "space_group": "Cmcm", "property": "plasma frequency and Fermi velocity", "method": {"name": "r²SCAN+rVV10", "program": "The DFT code and BoltzTraP2 26.3.1", "known_error": "In our tests on 28 metals, its plasma frequencies missed the measured ones by 13% in the median and were mostly too high, most of all in the magnets Fe and FeSn, at 1.7 and 2.6 times the measured."}, "notes": ["BoltzTraP2 interpolated the bands from 240 irreducible k-points. The sums over the Fermi surface are at 300 K, without spin–orbit coupling. The plasma frequency is Drude's, unscreened. All electrons are taken to have one mean free path λ, which isn't calculated. Correlations that make electrons heavier are left out."], "caution": "The crystal's structure or ground state is in some doubt; see the notes after the results.", "structure": {"cell": {"a": 7.136, "b": 16.66, "c": 7.125}, "sites": [["Cs", "4c", 0, 0.1048, 0.25], ["Rb", "4c", 0, 0.389, 0.25], ["Ag", "4c", 0, 0.7475, 0.25], ["Cl", "4c", 0, 0.5895, 0.25], ["Cl", "4c", 0, 0.9039, 0.25], ["Cl", "8d", 0.25, 0.25, 0]], "relaxed_in": "r²SCAN+rVV10", "starting_structure": "a calculated one from the Alexandria database"}, "values": {"plasma_frequency_eV": 1.78, "rms_fermi_velocity_1e5_m_per_s": 3.1, "resistivity_times_mean_free_path_1e-16_ohm_m2": 56.6, "lowest_plasma_frequency_eV": 0.3, "highest_plasma_frequency_eV": 2.2, "resistivity_times_mean_free_path_along_best_axis_1e-16_ohm_m2": 36.7, "resistivity_times_mean_free_path_along_worst_axis_1e-16_ohm_m2": null}, "ground_state": {"method": "r²SCAN+rVV10", "program": "dft", "energy_above_hull_meV_per_atom": 32, "magnetic_order": "none"}, "notes_on_the_results": {"notes": ["The plasma frequency is 2.20 eV along c, 2.13 along a and 0.30 along b, with a root mean square of 1.78. On their own k-mesh, these sums have 0.38 states per eV and atom at the Fermi level.", "The resistivity times λ is 36.7 × 10⁻¹⁶ Ω m² along c, 40.0 along a and 1400 along b, with a harmonic mean of 56.6. A product of over 999 isn't given as a value, since it is only rough, and the k-mesh's noise can make it far too low.", "The remaining notes are on the crystal's structure and ground state.", "By the formula's charges, there are holes on its Ag or its anions, which r²SCAN+rVV10 may spread too far. So the real crystal may have moments or a gap, as most other salts with such holes do in our calculations."]}, "run_times": {"this_property": ["r²SCAN+rVV10 single point with band energies, 5 runs (14 atoms, 120 k-points): from 10 s (bands at 92 k-points) to 44 s (bands at 320 k-points) on 16 vCPUs, summing to 99 s.", "BoltzTraP2, band interpolation and Boltzmann transport, 3 runs (14 atoms, 3 bands): from 2 s (42 irreducible k-points) to 2 s (240 irreducible k-points) on 4 vCPUs (AMD EPYC), summing to 6 s.", "Together these used 27 vCPU-minutes."]}}